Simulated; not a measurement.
{"property": "migration barrier of a dopant or an impurity", "host": "Ga2O3", "host_structure": "β-phase", "guest": "Pd", "defect": "interstitial Pd", "charge": 0, "unpaired_electrons": 0, "choice_of_charge": "A rough first look in r²SCAN tried the charges +2, +1 and 0. This one was taken as the lowest of those over part of the gap. It needn't be the stable one at a given Fermi level.", "definition": "The highest point of the lowest path that was found on which the guest can travel without end in at least one direction, counted from the defect's lowest form (a form is a relaxed local minimum), at a fixed charge and spin. As for diffusion in equilibrium, the path needn't pass through that form, though a guest that starts there has to get out of it first. The guest may take a host atom's site while that atom stays beside it (within 3.3 Å for the lowest form, unless the path has a lower one, and about 4.5 Å on the way, or 0.3 Å more in the larger cell). It leaves out the energy to form the defect, and any trapping at others.", "method": "Plane-wave PAW DFT in our DFT code, on the host's r²SCAN lattice, with the supercell fixed and all atoms free. Forms were relaxed from many starts and joined by climbing-image elastic bands, in r²SCAN at 420 eV, in 90 sites with one mean-value k-point. The search then went on from its low forms and hops in 240 sites with one mean-value k-point. In all it took 106 relaxations and 74 bands in r²SCAN. r²SCAN's barrier is from single points on the deciding structures, at 520 eV with 2×2×2 k-points. HSE06's adds to each of those the change from r²SCAN to HSE06 in the 90-site cell, where both relaxed the forms and the bands. HSE06 had no search of its own. The barrier has no spin polarisation. Single points at 420 eV, with the searches' k-points, then tested the lowest form and the highest saddle against r²SCAN's triplet and, if that lay under 2.5 eV above, against a start with opposite spins. Warnings about magnetism can come from those. There is no zero-point, thermal, spin–orbit or added dispersion term.", "known_errors": "Against measured barriers of interstitials, r²SCAN missed 13 in covalent semiconductors, mostly silicon, by 0.11 eV on average (at worst 0.75 too low); 5 of H, Li and He in TiO₂, SnO₂ and In₂O₃ by 0.42 eV on average (at worst 1.15 too low); and 10 loosely measured ones, most in nitrides, by 0.43 eV on average (at worst 1.15 too low). HSE06 did about as well. None was of a halogen or in HfO₂, ZrO₂ or Al₂O₃, and a measured barrier can include trapping or be along a harder direction. The search can miss a lower form or path. A second one, with other random starts and twice the effort, moved 3 of 97 barriers by over 0.1 eV. VASP, on the same structures, came within 0.02 eV of 18 r²SCAN barriers of closed-shell defects in hosts with a gap, on average, and 0.11 at worst.", "migration_barrier_eV": {"r2SCAN": 0.46, "HSE06": 0.45}, "r2SCAN_barrier_is_for_travel": "along [0 1 0]", "directions": {"about": "These are r²SCAN's as relaxed, and those by extent count from form A. Directions and planes are in the conventional cell, and stand for their equivalents, which together may span more dimensions than one path does. All but the lowest had a lighter search, and so are upper bounds.", "r2SCAN_barriers_by_extent_of_travel_eV": {"along [0 1 0]": 0.46, "within the (2 0 -1) plane": 1.98, "in all three dimensions": 2.47}}, "path": {"about": "Structures and energies here are r²SCAN's as relaxed, before the final single points, and energies count from form A. A letter stands for all of a form's copies by symmetry, and a hop may be taken either way. Up to five of the lowest forms are listed, with those on the path. Other atoms than those named may lie well off their sites.", "forms": {"A": {"r2SCAN_energy_eV": 0.0, "is": "Pd between the sites. Nearest to the guest are 2 O at 2.00 Å and 2 Ga at 2.39 to 2.40 Å."}, "B": {"r2SCAN_energy_eV": 0.16, "is": "Pd between the sites. Nearest to the guest are 2 O at 2.04 Å, 1 Ga at 2.25 Å, 1 O at 2.29 Å, 1 Ga at 2.47 Å and 1 O at 2.50 Å."}, "C": {"r2SCAN_energy_eV": 1.19, "is": "Pd between the sites. Nearest to the guest are 2 O at 2.01 to 2.11 Å, 1 Ga at 2.25 Å, 2 O at 2.32 to 2.45 Å and 1 Ga at 2.48 Å."}, "D": {"r2SCAN_energy_eV": 1.33, "is": "Pd between the sites. Nearest to the guest are 2 O at 1.96 to 2.05 Å and 1 Ga at 2.36 Å."}, "E": {"r2SCAN_energy_eV": 1.63, "is": "Pd between the sites. Nearest to the guest are 2 O at 2.01 Å, 1 Ga at 2.26 Å, 2 O at 2.34 to 2.39 Å and 2 Ga at 2.47 Å."}}, "hops": [{"hop": 1, "between": ["A", "A"], "largest_moves": "Pd by 1.5 Å", "r2SCAN_energies_along_it_eV": [0.0, 0.13, 0.46, 0.14, 0.0], "is_the_highest": true}], "a_sequence_of_hops_that_repeats": [1], "at_the_highest_saddle": "Nearest to the guest are 1 O at 2.02 Å, 2 O at 2.29 Å and 1 Ga at 2.35 Å."}, "r2SCAN_as_relaxed_by_sites_in_the_supercell_eV": {"90": 0.46, "240": 0.46, "90, for the larger cell's form and saddle": 0.48}, "structures": {"about": "The cells are the host's r²SCAN ones. The atoms are those within 4.5 Å of the guest, in Å from it, as r²SCAN relaxed them. The saddle needn't lie beside the lowest form.", "space_group": "C2/m (12)", "conventional_cell_ang": [[12.255, 0.0, 0.0], [0.0, 3.039, 0.0], [-1.386, 0.0, 5.64]], "supercell_ang": [[13.641, 0.0, -5.64], [-2.772, 9.117, 11.281], [-2.772, -9.117, 11.281]], "lowest_form": ["Pd 0.00 0.00 0.00", "O -1.70 -0.85 0.62", "O 1.69 0.85 -0.64", "Ga -1.81 -0.79 -1.35", "Ga 1.82 0.80 1.34", "Ga -1.66 0.82 1.87", "Ga 1.66 -0.80 -1.89", "O 0.37 0.81 2.58", "O -0.36 -0.80 -2.60", "O 1.31 -2.31 -0.68", "O -1.30 2.33 0.66", "Ga 1.65 -2.24 1.13", "Ga -1.64 2.25 -1.14", "O 2.72 -0.78 1.50", "O -2.71 0.79 -1.52", "O 0.30 -2.25 2.43", "O -0.29 2.26 -2.45", "Ga -1.63 -2.33 1.82", "Ga 1.63 2.34 -1.83", "O -1.73 -0.72 3.20", "O 1.74 0.74 -3.22", "O -2.70 -2.35 -1.53", "O 2.71 2.36 1.51", "O -3.54 0.80 1.50", "O 3.55 -0.79 -1.51", "Ga 0.17 -0.73 3.89", "Ga -0.16 0.74 -3.91", "O -1.22 -3.80 0.61", "O 1.23 3.81 -0.62", "O -1.74 2.30 3.22", "Ga -1.65 -3.82 -1.17", "O 1.75 -2.29 -3.23", "Ga 1.66 3.83 1.16"], "highest_saddle": ["Pd 0.00 0.00 0.00", "O 1.95 0.00 -0.50", "O -1.47 -1.54 0.86", "O -1.47 1.54 0.86", "Ga 1.78 0.00 1.53", "Ga -1.73 1.53 -1.01", "Ga -1.73 -1.53 -1.01", "Ga -1.69 0.00 2.12", "O -0.33 -1.54 -2.29", "O -0.33 1.54 -2.29", "O 0.33 0.00 2.79", "Ga 1.67 1.57 -1.64", "Ga 1.67 -1.57 -1.64", "O -2.72 0.00 -1.30", "O 1.24 3.03 -0.43", "O 1.24 -3.03 -0.43", "O 1.73 0.00 -3.03", "O 2.69 -1.56 1.73", "O 2.69 1.56 1.73", "Ga -0.16 0.00 -3.68", "Ga 1.65 3.04 1.36", "Ga 1.65 -3.04 1.36", "O -3.56 0.00 1.71", "Ga -1.60 -3.07 2.01", "Ga -1.60 3.07 2.01", "O 0.31 -3.02 2.66", "O 0.31 3.02 2.66", "O -1.76 1.52 3.43", "O -1.76 -1.52 3.43", "O 3.59 1.61 -1.38", "O 3.59 -1.61 -1.38", "O -2.68 3.07 -1.27", "O -2.68 -3.07 -1.27", "Ga 0.15 1.51 4.12", "Ga 0.15 -1.51 4.12", "Ga 4.39 0.00 -0.97"]}, "warnings_in_any_run_including_those_set_aside": {"cutoff_below_recommended": "The cutoff of 420 eV is below the recommended 500 eV.", "neb_electronic_states": "The barrier may be based on energies from two different electronic states.", "neb_end_point": "The last end point is at least 0.163 eV higher than another geometry on the same side of the energy maximum, so the barrier from this end point is underestimated.", "lost_moment": "An atom or the cell lost its initial magnetic moment."}, "run_times": ["a first look at one charge, with several r²SCAN relaxations side by side, in our DFT code (91 atoms): 276 s on 16 vCPUs (AMD EPYC).", "a stretch of the search, which is many r²SCAN relaxations and elastic bands, in our DFT code, 2 runs (91 to 241 atoms): 5,652 to 6,073 s each on 16 vCPUs (AMD EPYC).", "r²SCAN single point, in our DFT code, 2 runs (91 atoms): 20 to 21 s each on 16 vCPUs (AMD EPYC).", "r²SCAN single point, at the higher cutoff and on the finer mesh, in our DFT code, 4 runs (241 atoms): 234 to 295 s each on 16 vCPUs (AMD EPYC).", "relaxations in r²SCAN and then in HSE06, in our DFT code, 2 runs (91 atoms): 89 to 113 s each on 16 vCPUs (AMD EPYC).", "elastic bands in r²SCAN and then in HSE06, with their ends' relaxations, in our DFT code, 2 runs (91 atoms): 325 to 411 s each on 16 vCPUs (AMD EPYC).", "HSE06 single point, in our DFT code (91 atoms): 73 s on 16 vCPUs (Intel Xeon).", "r²SCAN single points that test a closed shell against spin-polarised states, in our DFT code (241 atoms): 550 s on 16 vCPUs (AMD EPYC).", "r²SCAN and HSE06 single points that test a closed shell against spin-polarised states, in our DFT code, 2 runs (91 atoms): 380 to 389 s each on 16 vCPUs (AMD EPYC)."]}